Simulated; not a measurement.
{"step": "ZnF* + H* → Zn* + HF*", "face": "Mo(110)", "about": "Part of a network of reactions for the thermal atomic layer deposition of Mo on itself. The slab was cut from the crystal at rev-vdW-DF2's lattice (a = 3.149 Å), and is 6.7 Å thick, with its lowest 50% of atoms held. In rev-vdW-DF2's tests of this slab with Cl, CO and an adatom, a finer k-mesh than the energies' moved an energy of adsorption by up to 0.03 eV (1.5%), a wider cell (where the site was the same) by 0.02 eV (0.8%), and more held layers by 0.02 eV (0.9%), where the percentages are of those energies' mean size. ", "method": "Plane-wave PAW DFT in our DFT code. rev-vdW-DF2 made the structures and vibrations, from starts that learned potentials proposed, and r²SCAN+rVV10, optB88-vdW and RPBE are single points on those structures. optB88-vdW is close kin to rev-vdW-DF2, so their agreement shows little, and RPBE has no dispersion, so it binds large fragments too weakly. A star marks what is adsorbed. Each fragment is alone in its cell on a clean face, where a film that grows is crowded and rough. Energies are electronic, with no zero-point energy unless they say so. The slab is Mo64, with its lowest 32 atoms held, in a cell of 1.12 nm² by 25 Å, with a dipole correction. Its k-mesh is 2×2 shifted for structures and 3×3 for energies, which are extrapolated from a Gaussian smearing of 0.2 eV. Each energy had a search for lower electronic states. rev-vdW-DF2's also tested for a magnet, and the other methods have spin only where it found one. Wavenumbers are with the slab held still, so by the reduced mass the stretch of a bond to one of its atoms is too low, by up to about half where that atom is much the lighter. Reactants and products are each at their lowest found, and apart, from runs that aren't among those timed here. Atoms count as bonded within 1.22 times the sum of their covalent radii plus 0.1 Å, and hollows of different stacking aren't told apart.", "search": "The learned potential PET-MAD began 18 scans and 40 guesses with the bonds half made, and refined the lowest, which it also tried at 24 other places. Another learned potential climbed from 32 copies of the lowest tops. DFT tried 2 of the lowest paths, and a lower one may exist. Moves between sites and conformers are taken to be faster than the step. One calculator jumped between all these structures, which is the likely cause of any warning on its trajectory's energy.", "known_errors": ["Against 15 barriers of small molecules on Ru, Rh, Ir and NiAl, derived from measurements (three are those of functionals that match molecular beams, one of them RPBE), the mean absolute error was 0.41 eV (46% of the mean size) in rev-vdW-DF2, 0.50 (55%) in r²SCAN+rVV10, 0.35 (39%) in optB88-vdW and 0.16 (18%) in RPBE. On average rev-vdW-DF2 put the 7 from the gas 0.56 eV (77%) too low, the 5 splittings on the surface 0.29 eV (31%) too low and the 3 recombinations 0.28 eV (22%) too high. In rev-vdW-DF2, 29 differences between them of over 0.2 eV (0.87 on average) were 58% off, and 86% had the right sign. So rev-vdW-DF2 missed our pass mark (0.2 eV and 25%, with differences under 50% off and 85% right in sign). RPBE met it. Trends between faces are barely tested. No measured case had a halogen, a precursor or a large ligand, or was on Mo or a silicide.", "In all 26 whole reactions that were checked against tabulated enthalpies (of metal halides, carbonyls and RuO₄), all four methods put the way from the gaseous precursor to the film too far uphill, by a mean 1.6 to 1.9 eV a molecule (47% to 57% of the mean size). Their spread doesn't show this error, and how it's shared among the steps is unknown.", "A random 162 steps were searched again on PET-MAD alone, about three times as hard and from another seed. In rev-vdW-DF2 its top was over 0.1 eV lower (about 14% of a typical barrier) in 24, and that much higher in 11. Only 10 of the lower ones were converged saddles that lead to the products, and those were at most 0.5 eV lower.", "As a test of the program alone, VASP made r²SCAN+rVV10 single points on the same structures for 1099 steps of smaller fragments without spin. Its barriers differed from our DFT code's by a mean 0.004 eV (0.6% of their mean size), and by at most 0.03."], "outcome": "On the lowest proposed path DFT couldn't converge this step's saddle, so the barrier is only an estimate, which may be too high or too low. The top is no stationary point: DFT relaxed it with its reacting coordinates held where PET-MAD's path was highest, and with springs on any other bond within the adsorbate that was about to part. Its distances from the slab were held too, as a first relaxation slid away from that point or was otherwise unsound. ", "reaction_energy_eV": {"rev-vdW-DF2": 1.36, "r²SCAN+rVV10": 1.5, "optB88-vdW": 1.42, "RPBE": 1.21, "range": "0.29 eV, 21% of their mean size (0.14 eV without RPBE)", "signs": "agree"}, "in_rev-vdW-DF2": {"apart": {"ZnF*": "Zn to 3 Mo; F to 1 Mo", "H*": "H to 3 Mo", "Zn*": "Zn to 4 Mo", "HF*": "F to 1 Mo"}, "at_the_top": {"bonds_to_the_slab_Å": {"Zn1–Mo(s)": [2.58, 2.58, 2.96, 2.98]}, "own_bonds_Å": {"F2–H3": 0.93}, "bader_charge_e": -0.05, "bader_charges_e": {"Zn1": -0.03, "F2": -0.71, "H3": 0.7}, "work_function_eV": {"clean": 4.84, "with_it": 4.71}, "d_band_centre_of_the_bonded_atoms_when_clean_eV": -0.21, "largest_move_of_a_slab_atom_Å": 0.04, "wavenumbers_cm-1": "355i 307i 28i 29 32 44 108 164 4027", "structure_Å": "Zn1 0.00 0.00 2.00; F2 0.44 -1.02 5.05; H3 0.89 -1.80 4.83; Mo(s) -0.93 -1.33 -0.01; Mo(s) -1.81 1.28 0.04; Mo(s) 1.83 -1.30 0.04; Mo(s) 0.94 1.31 -0.01"}}, "run_times": ["a search for a fragment's poses with the learned potential PET-MAD (66 atoms): 89 s on 16 vCPUs (Intel Xeon).", "a search for a step's saddles with the learned potential PET-MAD (67 atoms): 1,150 s on 16 vCPUs (Intel Xeon).", "rev-vdW-DF2 search for a saddle and its ends in our DFT code, with the learned potential PET-MAD choosing the steps, 2 runs (67 atoms): 847 to 1,820 s each on 16 vCPUs (AMD EPYC, Intel Xeon).", "rev-vdW-DF2 relaxation of a slab in our DFT code (64 atoms): 29 s on 16 vCPUs (AMD EPYC).", "rev-vdW-DF2 single point on a slab in our DFT code, with a search for lower electronic states, 3 runs (64 to 67 atoms): 20 to 302 s each on 16 vCPUs (AMD EPYC).", "r²SCAN+rVV10 single point on a slab in our DFT code, with a search for lower electronic states, 2 runs (64 to 67 atoms): 137 to 166 s each on 16 vCPUs (AMD EPYC).", "optB88-vdW single point on a slab in our DFT code, with a search for lower electronic states, 2 runs (64 to 67 atoms): 41 to 44 s each on 16 vCPUs (AMD EPYC).", "RPBE single point on a slab in our DFT code, with a search for lower electronic states, 2 runs (64 to 67 atoms): 45 to 52 s each on 16 vCPUs (AMD EPYC).", "searches for saddles and their ends with a learned potential, and not DFT (67 atoms): 13 s on one shared H100.", "rev-vdW-DF2 relaxation of a held top in our DFT code, with the learned potential PET-MAD choosing the steps (67 atoms): 100 s on 16 vCPUs (Intel Xeon).", "rev-vdW-DF2 force constants of an adsorbate by finite differences in our DFT code (67 atoms): 530 s on 16 vCPUs (Intel Xeon)."]}